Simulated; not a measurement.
{"film": "amorphous In–Ga–Zn oxide (In:Ga:Zn = 1:1:4)", "defect": "none", "method": "Plane-wave PAW DFT in VASP 6.6.1, with the potentials In_d, Ga_d_GW, Zn, O and H, at 450 eV, in a periodic amorphous cell of about 72 metal atoms, made self-consistent at the one k-point (¼, ¼, ¼). Each run begins with a rough one in PBEsol, which in a charged cell gives a BRMIX warning, as it starts from neutral atoms. Every run is a single point at a structure that r²SCAN relaxed in our DFT code, in a cell that a learned potential had quenched. The O K edge is the absorption of X-rays by one O's 1s electron, in the dipole approximation, as the mean of three polarisations. The cell is made self-consistent, without spin, with a whole 1s electron or half of one taken from that O and from the cell, in the meta-GGA r²SCAN or LAK. With that density held, the empty levels are found at four special k-points. A line's energy is its level, plus the cost in total energy of the whole hole in the same functional, plus one constant for each method, which puts crystalline ZnO's highest peak at 537.6 eV, the median of seven published spectra, which span 1.1 eV. Lines are Gaussians, 1 eV wide at half height, and there are no vibrations or excitations of a second electron. Everything is for 528 to 548 eV. The edge is where the cross-section first reaches 0.25 Mb, the mean energy is weighted by it, and a peak is a maximum that stands out by 3% of the highest. An initial-state shift is the depth of r²SCAN's 1s level with no hole, less the mean in the perfect cell. The O were drawn at random. In, Ga and Zn count as bonded to O within 2.65, 2.35 and 2.5 Å, and to H within 2.45, 2.2 and 2.25, and H to O within 1.3.", "film's_making": "The film is modelled by 6 cubic, periodic and stoichiometric cells of 156 atoms, with no surface and no hydrogen of their own. A learned potential cooled each from a melt, at 10 K/ps from 1,900 to 700 K, at no pressure. 2 more of this film's cells were dropped for beginning to crystallise. r²SCAN relaxed the cells to zero pressure, though a cube keeps a shear stress of about 1 GPa, and aged them: it put a vacancy (neutral, and +2) or a proton at each O, or a hydride beside each metal atom, relaxed, undid that and relaxed again, and kept any form that was over 0.04 eV lower with no O–O or metal–metal bond. A wider search can still find lower ones. A sputtered or ALD film isn't made so, and its structure may differ.", "known_errors": "At three sites in r²SCAN with a whole hole, a 3×3×3 mesh in place of the four k-points changed the cross-section by 1% on average, and moved the edge and peaks by at most 0.1 eV, though a faint peak can come or go. No larger cell was tried, and no second code has repeated a spectrum.", "lab_check": "Six measured peaks of crystalline β-Ga₂O₃, In₂O₃ and Mg(OH)₂ were compared with our nearest ones. On the scale that we had fixed beforehand, from the highest peaks of ZnO and MgO, r²SCAN's with a whole hole were 1.0 eV off on average, or 30% of the peaks' spacing, which misses our bar of 15%. That matched different peaks of MgO, so after seeing the spectra we set the scale here on ZnO alone. On it the miss is 0.5 eV (15%) with a whole hole in either functional, which is no fresh test. Half a hole does as well on the oxides, but gives no separate first peak in the hydroxide. The heights weren't checked, and we found no measured spectrum of a film like these or of a defect.", "series": "O K edges: perfect cells of amorphous In–Ga–Zn oxide (In:Ga:Zn = 1:1:4)", "cell": {"name": "cell 6", "atoms": "In12 Ga12 Zn48 O84", "side_Å": 12.51, "film's_density_g/cm³": 5.7}, "atoms": [{"O": "atom 119", "neighbours_(and_how_many_O_each_metal_has)": "Ga at 1.88 Å (4 O), Zn at 2.00 Å (4 O), In at 2.21 Å (6 O), Zn at 2.35 Å (4 O)", "initial-state_shift_in_r²SCAN_eV": 0.49, "cross-section_in_Mb_at_every_0.5_eV_from_528_eV": {"r²SCAN, whole hole": "0.00 0.00 0.00 0.00 0.00 0.00 0.02 0.06 0.18 0.42 0.78 1.18 1.36 1.21 0.99 0.84 0.77 0.70 0.61 0.57 0.62 0.64 0.62 0.60 0.57 0.51 0.38 0.30 0.30 0.33 0.35 0.36 0.40 0.43 0.41 0.39 0.37 0.36 0.41 0.48 0.47"}, "peaks_in_eV_(and_Mb)": {"r²SCAN, whole hole": "533.9 (1.36), 538.3 (0.64), 544.6 (0.43)", "r²SCAN, half a hole": "534.3 (1.27), 539.8 (0.79), 544.1 (0.48), 547.3 (0.54)", "LAK, whole hole": "533.8 (1.32), 538.2 (0.62), 544.5 (0.42)"}, "edge_eV": {"r²SCAN, whole hole": 532.17, "r²SCAN, half a hole": 532.08, "LAK, whole hole": 532.09}, "mean_energy_eV": {"r²SCAN, whole hole": 538.5, "r²SCAN, half a hole": 538.72, "LAK, whole hole": 538.46}}, {"O": "atom 143", "neighbours_(and_how_many_O_each_metal_has)": "Ga at 1.87 Å (5 O), Zn at 2.02 Å (4 O), Ga at 2.10 Å (5 O), In at 2.25 Å (5 O)", "initial-state_shift_in_r²SCAN_eV": -0.13, "cross-section_in_Mb_at_every_0.5_eV_from_528_eV": {"r²SCAN, whole hole": "0.00 0.00 0.00 0.00 0.00 0.01 0.02 0.08 0.19 0.39 0.59 0.74 0.84 0.84 0.73 0.68 0.71 0.76 0.77 0.77 0.81 0.82 0.89 0.96 0.84 0.68 0.64 0.61 0.55 0.47 0.40 0.37 0.39 0.39 0.39 0.38 0.38 0.39 0.37 0.35 0.33"}, "peaks_in_eV_(and_Mb)": {"r²SCAN, whole hole": "534.2 (0.86), 539.5 (0.96)", "r²SCAN, half a hole": "534.3 (0.83), 539.3 (1.13)", "LAK, whole hole": "534.2 (0.80), 536.6 (0.76), 539.5 (0.91)"}, "edge_eV": {"r²SCAN, whole hole": 532.17, "r²SCAN, half a hole": 531.98, "LAK, whole hole": 532.14}, "mean_energy_eV": {"r²SCAN, whole hole": 539.01, "r²SCAN, half a hole": 539.34, "LAK, whole hole": 539.03}}, {"O": "atom 92", "neighbours_(and_how_many_O_each_metal_has)": "Ga at 1.81 Å (4 O), Zn at 1.86 Å (4 O), Zn at 1.93 Å (4 O)", "initial-state_shift_in_r²SCAN_eV": -0.05, "cross-section_in_Mb_at_every_0.5_eV_from_528_eV": {"r²SCAN, whole hole": "0.00 0.00 0.00 0.00 0.00 0.00 0.01 0.05 0.14 0.29 0.49 0.75 0.92 0.93 0.94 0.90 0.88 0.96 0.94 0.87 0.84 0.72 0.54 0.40 0.39 0.46 0.49 0.46 0.45 0.50 0.49 0.46 0.47 0.44 0.38 0.35 0.33 0.31 0.32 0.34 0.36"}, "peaks_in_eV_(and_Mb)": {"r²SCAN, whole hole": "535.0 (0.94), 536.7 (0.97), 540.9 (0.49), 542.7 (0.50)", "r²SCAN, half a hole": "536.5 (1.12), 540.6 (0.62), 542.4 (0.64)", "LAK, whole hole": "534.1 (0.95), 536.7 (0.94), 541.0 (0.47), 542.7 (0.48)"}, "edge_eV": {"r²SCAN, whole hole": 532.38, "r²SCAN, half a hole": 532.4, "LAK, whole hole": 532.35}, "mean_energy_eV": {"r²SCAN, whole hole": 538.79, "r²SCAN, half a hole": 539.16, "LAK, whole hole": 538.73}}, {"O": "atom 94", "neighbours_(and_how_many_O_each_metal_has)": "Ga at 1.84 Å (4 O), Ga at 1.88 Å (5 O), Zn at 2.02 Å (5 O), Zn at 2.25 Å (5 O)", "initial-state_shift_in_r²SCAN_eV": -0.07, "cross-section_in_Mb_at_every_0.5_eV_from_528_eV": {"r²SCAN, whole hole": "0.00 0.00 0.00 0.00 0.00 0.01 0.02 0.07 0.15 0.26 0.42 0.60 0.78 0.90 0.95 0.94 0.86 0.77 0.73 0.75 0.75 0.76 0.79 0.80 0.80 0.77 0.68 0.62 0.56 0.51 0.44 0.38 0.36 0.34 0.32 0.33 0.36 0.36 0.36 0.36 0.34"}, "peaks_in_eV_(and_Mb)": {"r²SCAN, whole hole": "535.1 (0.95), 539.5 (0.80)", "r²SCAN, half a hole": "535.5 (0.96), 539.9 (1.01), 546.6 (0.43)", "LAK, whole hole": "535.0 (0.95), 539.3 (0.77)"}, "edge_eV": {"r²SCAN, whole hole": 532.45, "r²SCAN, half a hole": 532.42, "LAK, whole hole": 532.44}, "mean_energy_eV": {"r²SCAN, whole hole": 539.01, "r²SCAN, half a hole": 539.37, "LAK, whole hole": 539.0}}, {"O": "atom 153", "neighbours_(and_how_many_O_each_metal_has)": "Ga at 1.83 Å (4 O), Zn at 1.92 Å (4 O), In at 2.09 Å (6 O)", "initial-state_shift_in_r²SCAN_eV": 0.34, "cross-section_in_Mb_at_every_0.5_eV_from_528_eV": {"r²SCAN, whole hole": "0.00 0.00 0.00 0.00 0.00 0.00 0.01 0.05 0.16 0.34 0.57 0.87 1.12 1.07 0.99 1.01 1.03 0.95 0.77 0.63 0.58 0.55 0.52 0.55 0.61 0.55 0.45 0.41 0.39 0.37 0.35 0.33 0.31 0.29 0.26 0.28 0.31 0.32 0.32 0.34 0.37"}, "peaks_in_eV_(and_Mb)": {"r²SCAN, whole hole": "534.1 (1.13), 536.0 (1.03), 540.0 (0.61)", "r²SCAN, half a hole": "536.1 (1.30), 539.8 (0.81)", "LAK, whole hole": "534.0 (1.10), 540.0 (0.59)"}, "edge_eV": {"r²SCAN, whole hole": 532.27, "r²SCAN, half a hole": 532.14, "LAK, whole hole": 532.2}, "mean_energy_eV": {"r²SCAN, whole hole": 538.37, "r²SCAN, half a hole": 538.67, "LAK, whole hole": 538.29}}, {"O": "atom 120", "neighbours_(and_how_many_O_each_metal_has)": "Ga at 1.87 Å (4 O), Ga at 1.91 Å (5 O), Zn at 2.02 Å (4 O)", "initial-state_shift_in_r²SCAN_eV": 0.38, "cross-section_in_Mb_at_every_0.5_eV_from_528_eV": {"r²SCAN, whole hole": "0.00 0.00 0.00 0.00 0.00 0.00 0.01 0.03 0.09 0.22 0.47 0.73 0.92 1.13 1.20 1.12 1.04 0.98 0.89 0.88 0.84 0.69 0.56 0.47 0.46 0.50 0.52 0.47 0.42 0.40 0.40 0.42 0.39 0.34 0.30 0.29 0.30 0.30 0.30 0.30 0.34"}, "peaks_in_eV_(and_Mb)": {"r²SCAN, whole hole": "534.9 (1.20), 540.8 (0.52)", "r²SCAN, half a hole": "535.9 (1.19), 537.6 (1.22), 540.5 (0.67)", "LAK, whole hole": "534.8 (1.17), 540.9 (0.51)"}, "edge_eV": {"r²SCAN, whole hole": 532.57, "r²SCAN, half a hole": 532.47, "LAK, whole hole": 532.53}, "mean_energy_eV": {"r²SCAN, whole hole": 538.5, "r²SCAN, half a hole": 538.86, "LAK, whole hole": 538.48}}, {"O": "atom 124", "neighbours_(and_how_many_O_each_metal_has)": "Zn at 1.89 Å (4 O), Zn at 1.94 Å (4 O), Zn at 1.95 Å (4 O)", "initial-state_shift_in_r²SCAN_eV": -0.46, "cross-section_in_Mb_at_every_0.5_eV_from_528_eV": {"r²SCAN, whole hole": "0.00 0.00 0.00 0.00 0.00 0.02 0.08 0.21 0.36 0.59 0.94 1.11 1.00 0.89 0.83 0.72 0.73 0.75 0.65 0.56 0.49 0.43 0.41 0.44 0.49 0.50 0.51 0.50 0.45 0.42 0.43 0.45 0.43 0.40 0.40 0.43 0.46 0.46 0.46 0.44 0.41"}, "peaks_in_eV_(and_Mb)": {"r²SCAN, whole hole": "533.5 (1.11), 536.3 (0.76), 541.2 (0.51), 546.9 (0.46)", "r²SCAN, half a hole": "534.3 (1.04), 536.0 (0.99), 540.8 (0.60), 546.5 (0.53)", "LAK, whole hole": "533.4 (1.03), 536.2 (0.75), 541.2 (0.49), 545.9 (0.45)"}, "edge_eV": {"r²SCAN, whole hole": 531.63, "r²SCAN, half a hole": 531.66, "LAK, whole hole": 531.42}, "mean_energy_eV": {"r²SCAN, whole hole": 538.66, "r²SCAN, half a hole": 538.8, "LAK, whole hole": 538.59}}, {"O": "atom 101", "neighbours_(and_how_many_O_each_metal_has)": "Ga at 1.90 Å (4 O), Zn at 2.03 Å (4 O), Zn at 2.14 Å (4 O), In at 2.17 Å (4 O)", "initial-state_shift_in_r²SCAN_eV": 0.47, "cross-section_in_Mb_at_every_0.5_eV_from_528_eV": {"r²SCAN, whole hole": "0.00 0.00 0.00 0.00 0.00 0.01 0.04 0.12 0.26 0.42 0.52 0.68 0.86 1.09 1.30 1.19 0.93 0.83 0.85 0.89 0.85 0.72 0.61 0.52 0.42 0.34 0.31 0.34 0.38 0.40 0.38 0.36 0.39 0.41 0.38 0.36 0.37 0.37 0.35 0.33 0.33"}, "peaks_in_eV_(and_Mb)": {"r²SCAN, whole hole": "535.1 (1.31), 537.6 (0.89), 544.4 (0.41)", "r²SCAN, half a hole": "535.2 (1.33), 537.5 (1.21), 541.9 (0.50), 544.0 (0.50)", "LAK, whole hole": "535.0 (1.28), 537.6 (0.84), 544.4 (0.40)"}, "edge_eV": {"r²SCAN, whole hole": 531.96, "r²SCAN, half a hole": 531.76, "LAK, whole hole": 531.93}, "mean_energy_eV": {"r²SCAN, whole hole": 538.44, "r²SCAN, half a hole": 538.69, "LAK, whole hole": 538.38}}], "mean_spectrum_of_those_atoms": {"cross-section_in_Mb_at_every_0.5_eV_from_528_eV": {"r²SCAN, whole hole": "0.00 0.00 0.00 0.00 0.00 0.01 0.03 0.08 0.19 0.37 0.60 0.83 0.98 1.01 0.99 0.93 0.87 0.84 0.78 0.74 0.72 0.67 0.62 0.59 0.57 0.54 0.50 0.46 0.44 0.43 0.40 0.39 0.39 0.38 0.36 0.35 0.36 0.36 0.36 0.37 0.37", "r²SCAN, half a hole": "0.00 0.00 0.00 0.00 0.01 0.02 0.06 0.13 0.23 0.36 0.52 0.70 0.85 0.95 1.01 1.03 1.03 0.99 0.94 0.94 0.91 0.83 0.77 0.76 0.74 0.69 0.64 0.61 0.58 0.54 0.50 0.49 0.47 0.44 0.42 0.43 0.42 0.42 0.42 0.42 0.41", "LAK, whole hole": "0.00 0.00 0.00 0.00 0.00 0.01 0.04 0.10 0.21 0.39 0.62 0.83 0.95 0.98 0.96 0.89 0.84 0.80 0.74 0.70 0.69 0.64 0.59 0.57 0.55 0.52 0.48 0.45 0.43 0.41 0.39 0.38 0.38 0.37 0.35 0.35 0.35 0.35 0.36 0.36 0.36"}, "peaks_in_eV_(and_Mb)": {"r²SCAN, whole hole": "534.5 (1.01)", "r²SCAN, half a hole": "535.9 (1.04)", "LAK, whole hole": "534.6 (0.98)"}, "edge_eV": {"r²SCAN, whole hole": 532.19, "r²SCAN, half a hole": 532.08, "LAK, whole hole": 532.13}, "mean_energy_eV": {"r²SCAN, whole hole": 538.66, "r²SCAN, half a hole": 538.95, "LAK, whole hole": 538.62}}, "run_times": ["r²SCAN ground state, with core levels and field gradients, in VASP (156 atoms): 728 s on 16 vCPUs (Intel Xeon).", "r²SCAN single point with a core hole, and its absorption at that density, in VASP, 8 runs (156 atoms): 1,166 to 3,050 s each on 16 vCPUs (AMD EPYC, Intel Xeon).", "r²SCAN single point with half a core hole, and its absorption at that density, in VASP, 8 runs (156 atoms): 1,491 to 3,621 s each on 16 vCPUs (AMD EPYC, Intel Xeon).", "LAK single point with a core hole, and its absorption at that density, in VASP, 8 runs (156 atoms): 1,540 to 2,249 s each on 16 vCPUs (AMD EPYC, Intel Xeon).", "LAK ground state, with core levels and field gradients, in VASP (156 atoms): 534 s on 16 vCPUs (Intel Xeon)."]}